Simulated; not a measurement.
{"formula": "RbBH4", "space_group": "F-43m", "property": "relaxed structure and ground state", "method": {"name": "r²SCAN+D4", "program": "dft", "in_general": "The crystal is relaxed with density functional theory in a plane-wave PAW code, using r²SCAN+D4, with spin. That is r²SCAN, a meta-GGA functional, with the D4 correction for dispersion forces. DFT starts from a learned potential's guess (PET-MAD or PET-OMat) where that lies near the starting structure, and from the starting structure too where the guess goes far. A few collinear magnetic orders are tried wherever a moment survives, and the relaxation keeps the starting symmetry unless such an order lowers it. All this is at 0 K, for perfectly ordered crystals, without zero-point energy, spin–orbit coupling or a Hubbard U. D4 adds an attraction between pairs of atoms, whose strength goes by their elements, their numbers of neighbours and their estimated charges, and a term for triples. For many elements the pairs' strength can change abruptly with the number of neighbours, which put steps of up to 40 meV per atom in the energies of their measured crystals as we scaled the cells. Such steps turned up with Be, Na, Mg, K, Ca, Cr, Mn, Fe, Co, Ni, Rb, Sr, Tc, Ru, Pd, In, Sn, Cs, Ba, Eu, Re, Os, Tl and Pb, though seldom with some of them. Smaller ones, of up to about 7 meV per atom, also turned up with some of the other elements, most often Mo and W.", "caveats": ["At room temperature it is cubic, with its BH₄ ions oriented at random. This is an ordered cubic model, in which they all have the same orientation."]}, "notes": ["The dispersion term of r²SCAN+D4 can change abruptly with an atom's number of neighbours. As we scaled measured crystals' cells, this put steps of up to 11 meV per atom in the energies of some with Rb. We didn't check this crystal or its elements' references for such a step. One could make its cell and energy wrong."], "values": {"volume_Å3_per_atom": 13.66, "density_g_per_cm3": 2.03, "formation_energy_eV_per_atom": -0.454, "band_gap_eV": 6.48, "least_direct_gap_eV": 6.58, "magnetic_order": "none"}, "structure": {"cell": {"a": 6.895}, "sites": [["Rb", "4a", 0, 0, 0], ["B", "4b", 0.5, 0.5, 0.5], ["H", "16e", 0.3975, 0.3975, 0.3975]], "relaxed_in": "r²SCAN+D4", "starting_structure": "a calculated one from the Materials Project", "before_relaxation": {"space_group": "F-43m", "cell": {"a": 6.906}, "sites": [["Rb", "4a", 0, 0, 0], ["B", "4b", 0.5, 0.5, 0.5], ["H", "16e", 0.3976, 0.3976, 0.3976]]}}, "notes_on_the_results": {"notes": ["Relaxed RbBH₄: space group F-43m, 6 atoms in the primitive cell, 13.66 Å³ per atom, 2.03 g/cm³", "Neighbours: Rb has 12 H at 2.92 Å. B has 4 H at 1.22 Å. H has 1 B at 1.22 Å and 3 Rb at 2.92 Å.", "Formation energy: −0.454 eV per atom, from bcc Rb (space group Im-3m), α-rhombohedral B (space group R-3m) and H₂ molecules.", "Magnetism: no moments survive from a start with parallel spins.", "Band gap (r²SCAN+D4): 6.48 eV, indirect, from Γ to X. The least direct gap is 6.58 eV, at X."]}, "run_times": {"this_calculation": ["The learned potential PET-MAD, first guess at the structure, which DFT may not use (6 atoms): 17 s on 4 vCPUs (Intel Xeon).", "r²SCAN+D4 single point, 2 runs (6 atoms): 4 s (5×5×5 k-mesh, spin-polarised) and 5 s (8×8×8 k-mesh) on 4 vCPUs (Intel Xeon).", "r²SCAN+D4 relaxation (6 atoms, 5×5×5 k-mesh, 5 steps): 6 s on 4 vCPUs (Intel Xeon).", "r²SCAN+D4 single point with band energies, 3 runs (6 atoms, 5×5×5 k-mesh): from 4 s (bands at 12 k-points) to 10 s (bands at 47 k-points) on 4 vCPUs (Intel Xeon), summing to 18 s.", "Together these used 3.3 vCPU-minutes."]}}